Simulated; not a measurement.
{"series": "Metals at charge +1 in amorphous GeO₂", "what_changes": "the metal", "about": "These values are gathered from the members' own records, and the series may have further members that aren't given here. A pair of members is compared in the methods that have both. The methods disagree on it if two put it in opposite orders, each by more than any stated margin, and it's otherwise too close to tell if one is within that margin. Signs are counted likewise. A percentage is null where the mean size is within the margin. Agreement between methods doesn't show that they're right.", "quantities": [{"quantity": "the barrier to moving 10 Å from the lowest site, in eV", "methods_and_checks": ["Plane-wave PAW DFT, at Γ, as means over one to four periodic amorphous cells. The cells were quenched by a learned potential, or built by bond switching with an assumed chemistry and annealed by one, and then relaxed by DFT. r²SCAN found the structures. The other methods are single points at its lowest sites and its one or two highest tops, and may themselves prefer others. DD-PBE0 is PBE0 with 1/ε∞ of exact exchange. The guest is one added atom, and a charge is the whole cell's. The barriers missed their check, as singly charged ions' barriers in SiO₂ and As₂Se₃ were about a quarter too low, and most other films and charges are unchecked. Cells scatter by about 20%, and barriers over 2.8 eV are usually too high, as lower chains are missed."], "members": [{"member": "Li", "note": "r²SCAN's cells give 0.78 and 0.70.", "r²SCAN": 0.74, "r²SCAN+rVV10": 0.74, "PBEsol": 0.73}, {"member": "Na", "note": "r²SCAN's cells give 0.45 and 0.45.", "r²SCAN+rVV10": 0.46, "PBEsol": 0.43, "HSE06": 0.43, "DD-PBE0": 0.47}, {"member": "Al", "note": "Some have doubts on their state or path.", "r²SCAN": 3.74, "r²SCAN+rVV10": 3.7, "PBEsol": 3.58, "HSE06": 3.9, "DD-PBE0": 4.24}, {"member": "K", "note": "r²SCAN's cells give 0.54 and 0.64.", "r²SCAN": 0.59, "r²SCAN+rVV10": 0.56, "PBEsol": 0.49, "DD-PBE0": 0.62}, {"member": "Sc", "note": "r²SCAN's cells give 4.40 and 3.30. Some have doubts on their state or path.", "r²SCAN": 3.85, "r²SCAN+rVV10": 3.78, "HSE06": 4.15, "DD-PBE0": 4.48}, {"member": "V", "note": "Some have doubts on their state or path.", "r²SCAN": 3.13, "r²SCAN+rVV10": 3.12, "HSE06": 3.33, "DD-PBE0": 3.71}, {"member": "Cr", "note": "r²SCAN's cells give 3.11 and 3.40. Some have doubts on their state or path.", "r²SCAN+rVV10": 3.23, "PBEsol": 3.29, "HSE06": 3.13, "DD-PBE0": 3.2}, {"member": "Fe", "note": "Some have doubts on their state or path.", "r²SCAN": 2.49, "r²SCAN+rVV10": 2.47, "PBEsol": 2.45, "HSE06": 2.37, "DD-PBE0": 2.7}, {"member": "Cu", "note": "r²SCAN's cells give 0.68 and 0.87.", "PBEsol": 0.75, "HSE06": 0.73}, {"member": "Ga", "note": "Some have doubts on their state or path.", "r²SCAN": 2.52, "r²SCAN+rVV10": 2.49, "PBEsol": 2.24, "HSE06": 2.77, "DD-PBE0": 2.98}, {"member": "Rb", "note": "Some have doubts on their state or path.", "r²SCAN": 0.92, "PBEsol": 0.76, "HSE06": 0.99, "DD-PBE0": 0.96}, {"member": "Y", "note": "Some have doubts on their state or path.", "r²SCAN": 2.94, "PBEsol": 2.73, "HSE06": 3.13, "DD-PBE0": 3.43}, {"member": "Nb", "note": "Some have doubts on their state or path.", "r²SCAN": 4.98, "r²SCAN+rVV10": 4.9, "PBEsol": 4.34, "HSE06": 5.27, "DD-PBE0": 5.71}, {"member": "Mo", "note": "Some have doubts on their state or path.", "r²SCAN": 4.88, "r²SCAN+rVV10": 4.92, "PBEsol": 4.58, "HSE06": 4.86, "DD-PBE0": 5.2}, {"member": "Ru", "note": "Some have doubts on their state or path.", "r²SCAN": 1.97, "r²SCAN+rVV10": 1.96, "PBEsol": 1.98, "HSE06": 2.16, "DD-PBE0": 2.22}, {"member": "Rh", "r²SCAN": 1.4, "r²SCAN+rVV10": 1.44, "PBEsol": 1.68, "HSE06": 1.24, "DD-PBE0": 1.21}, {"member": "Pd", "note": "r²SCAN's cells give 0.82 and 0.88. Some have doubts on their state or path.", "r²SCAN": 0.85, "r²SCAN+rVV10": 0.85, "PBEsol": 0.86}, {"member": "Ag", "note": "r²SCAN's cells give 0.69 and 0.48.", "r²SCAN+rVV10": 0.62, "HSE06": 0.5, "DD-PBE0": 0.5}, {"member": "In", "note": "r²SCAN's cells give 0.58 and 0.42.", "r²SCAN": 0.5, "r²SCAN+rVV10": 0.47, "PBEsol": 0.4, "DD-PBE0": 0.6}, {"member": "Sb", "note": "Some have doubts on their state or path.", "r²SCAN": 4.06, "r²SCAN+rVV10": 3.97, "PBEsol": 3.67, "HSE06": 4.39, "DD-PBE0": 4.73}, {"member": "Cs", "r²SCAN": 1.43, "r²SCAN+rVV10": 1.38, "PBEsol": 1.2, "HSE06": 1.51, "DD-PBE0": 1.47}, {"member": "La", "note": "Some have doubts on their state or path.", "r²SCAN": 3.17, "r²SCAN+rVV10": 3.16, "PBEsol": 2.88, "HSE06": 3.32, "DD-PBE0": 3.49}, {"member": "Ta", "note": "Some have doubts on their state or path.", "r²SCAN": 7.3, "r²SCAN+rVV10": 7.3, "PBEsol": 6.62, "HSE06": 7.49, "DD-PBE0": 8.08}, {"member": "Re", "note": "Some have doubts on their state or path.", "r²SCAN": 4.21, "r²SCAN+rVV10": 4.17, "PBEsol": 3.92, "HSE06": 4.57, "DD-PBE0": 4.99}, {"member": "Os", "note": "Some have doubts on their state or path.", "r²SCAN": 2.87, "r²SCAN+rVV10": 2.85, "PBEsol": 3.33, "HSE06": 2.76, "DD-PBE0": 2.58}, {"member": "Ir", "note": "Some have doubts on their state or path.", "r²SCAN": 2.56, "r²SCAN+rVV10": 2.52, "PBEsol": 2.32, "HSE06": 2.74, "DD-PBE0": 3.0}, {"member": "Au", "note": "r²SCAN's cells give 1.00 and 0.81.", "r²SCAN": 0.9, "r²SCAN+rVV10": 0.89, "PBEsol": 0.92, "DD-PBE0": 0.9}, {"member": "Tl", "note": "r²SCAN's cells give 0.71 and 0.84.", "r²SCAN+rVV10": 0.74, "PBEsol": 0.61, "HSE06": 0.89}, {"member": "Bi", "note": "Some have doubts on their state or path.", "r²SCAN": 3.37, "r²SCAN+rVV10": 3.37, "PBEsol": 3.24, "HSE06": 3.39, "DD-PBE0": 3.52}]}]}